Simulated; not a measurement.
{"formula": "Nb12ZnSn3", "space_group": "Pmmm", "property": "plasma frequency and Fermi velocity", "method": {"name": "r²SCAN", "program": "The DFT code and BoltzTraP2 26.3.1", "known_error": "In our tests on 28 metals, its plasma frequencies missed the measured ones by 13% in the median and were mostly too high, most of all in the magnets Fe and FeSn, at 1.7 and 2.6 times the measured."}, "notes": ["BoltzTraP2 interpolated the bands from 2197 irreducible k-points. The sums over the Fermi surface are at 300 K, without spin–orbit coupling. The plasma frequency is Drude's, unscreened. All electrons are taken to have one mean free path λ, which isn't calculated. Correlations that make electrons heavier are left out."], "structure": {"cell": {"a": 5.272, "b": 5.259, "c": 10.544}, "sites": [["Nb", "2i", 0.2589, 0, 0], ["Nb", "2j", 0.2441, 0, 0.5], ["Nb", "2r", 0, 0.5, 0.1194], ["Nb", "2r", 0, 0.5, 0.3721], ["Nb", "4v", 0.5, 0.2518, 0.2432], ["Zn", "1f", 0.5, 0.5, 0], ["Sn", "1h", 0.5, 0.5, 0.5], ["Sn", "2q", 0, 0, 0.2498]], "relaxed_in": "r²SCAN", "starting_structure": "a calculated one from the Alexandria database"}, "values": {"plasma_frequency_eV": 2.95, "rms_fermi_velocity_1e5_m_per_s": 2.05, "resistivity_times_mean_free_path_1e-16_ohm_m2": 12.7, "lowest_plasma_frequency_eV": 2.88, "highest_plasma_frequency_eV": 3.06, "resistivity_times_mean_free_path_along_best_axis_1e-16_ohm_m2": 12.2, "resistivity_times_mean_free_path_along_worst_axis_1e-16_ohm_m2": 13.0}, "ground_state": {"method": "r²SCAN", "program": "dft", "energy_above_hull_meV_per_atom": 35, "magnetic_order": "none"}, "notes_on_the_results": {"notes": ["The plasma frequency is 3.06 eV along b, 2.91 along c and 2.88 along a, with a root mean square of 2.95. On their own k-mesh, these sums have 1.45 states per eV and atom at the Fermi level.", "The resistivity times λ is 12.2 × 10⁻¹⁶ Ω m² along b, 12.8 along c and 13.0 along a, with a harmonic mean of 12.7."]}, "run_times": {"this_property": ["r²SCAN single point with band energies, 11 runs (16 atoms, 168 k-points): from 11 s (bands at 60 k-points) to 51 s (bands at 132 k-points) on 16 vCPUs, summing to 6.8 min.", "BoltzTraP2, band interpolation and Boltzmann transport, 5 runs (16 atoms, 15 bands): from 3 s (60 irreducible k-points) to 26 s (2,197 irreducible k-points) on 4 vCPUs, summing to 43 s.", "Together these used 1.8 vCPU-hours."]}}